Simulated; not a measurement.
{"formula": "Ba2TiO4", "space_group": "P2_1/c", "property": "core-level shift in X-ray photoemission", "of": {"line": "Ti 2p", "reference": "titanium, in space group 194"}, "method": {"name": "r²SCAN without spin–orbit coupling, with a core electron taken out of one atom in a supercell of 56 atoms, and the valence electrons relaxed (ΔSCF). Our own script subtracts the reference crystal's result", "program": "VASP 6.6.1, with our DFT code and pydefect 0.10.1 for a charged supercell's images", "known_error": "In our tests on 16 lines of oxides with a gap, 11 shifts were 0.4 to 1.5 eV above the measured ones, by 1.1 on average, and the others, which were Ti's and those of the narrow-gap Bi₂O₂Se, were up to 0.8 below them."}, "notes": ["The hole leaves the supercell charged. The screening part includes a correction of +0.56 eV for its periodic images, with the electrons' permittivity of 3.5 to 3.7 that our DFT code gives in r²SCAN.", "Counted from the valence band's top, as the known error's measurements of such crystals are too, a shift tells as much of that top as of the atom's charge. Counted from the Fermi level, as most spectra are, the line would lie higher by up to that top's real distance from the conduction band. The top is r²SCAN's, whose error differs between kinds of state, so a small shift between two crystals with unlike tops may be the functional's.", "A positive shift is a higher binding energy than the reference's. The initial-state part is from the level's depth in the ground state, and the screening part is positive where the hole is screened less well than in the reference. Satellites, vibrations and surfaces are left out.", "The level's depth is from the crystal's own cell, and the screening part from two runs of the supercell with the same settings, with the hole and without. There the hole's atom is a species of its own, and the others may have softer PAW files.", "The reference was calculated at its measured structure.", "The remaining notes are on the crystal's structure and ground state.", "In a wide-gap oxide of Ti, V, Nb, Ta, Mo or W, the gap in r²SCAN is typically 0 to 15% below the measured edge of absorption, by our tests."], "values": {"binding_energy_from_the_valence_band_top_eV": 453.92, "binding_energy_shift_eV": 0.12, "initial_state_part_eV": -2.33, "screening_part_eV": 2.45, "counted_from": "the valence band's top", "reference_counted_from": "the Fermi level"}, "structure": {"cell": {"a": 6.148, "b": 7.682, "c": 11.873, "beta": 117.45}, "sites": [["Ba", "4e", 0.0251, -0.0011, 0.3007], ["Ba", "4e", 0.3069, 0.1594, 0.0743], ["Ti", "4e", 0.3434, 0.72, 0.0828], ["O", "4e", 0.1424, 0.6755, 0.6375], ["O", "4e", 0.2591, 0.6813, 0.4281], ["O", "4e", 0.2791, 0.0091, 0.5655], ["O", "4e", 0.3336, 0.2397, 0.8116]], "relaxed_in": "r²SCAN", "starting_structure": "a measured one from the Crystallography Open Database"}, "ground_state": {"method": "r²SCAN", "program": "our DFT code", "energy_above_hull_meV_per_atom": 0, "magnetic_order": "none"}, "run_times": {"this_property": ["Our DFT code, r²SCAN DFPT permittivity and Born charges with their ground state (28 atoms, 24 k-points, further k-points of its own for the field's response): 57 s on 16 vCPUs (AMD EPYC).", "pydefect, image-charge correction: 2 s on 4 vCPUs (AMD EPYC).", "Its runs, timed or not, include those on its reference."]}}